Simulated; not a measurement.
{"formula": "Hf4AlGeN2", "space_group": "P-6m2", "property": "plasma frequency and Fermi velocity", "method": {"name": "r²SCAN", "program": "The DFT code and BoltzTraP2 26.3.1", "known_error": "In our tests on 28 metals, its plasma frequencies missed the measured ones by 13% in the median and were mostly too high, most of all in the magnets Fe and FeSn, at 1.7 and 2.6 times the measured."}, "notes": ["BoltzTraP2 interpolated the bands from 340 irreducible k-points. The sums over the Fermi surface are at 300 K, without spin–orbit coupling. The plasma frequency is Drude's, unscreened. All electrons are taken to have one mean free path λ, which isn't calculated. Correlations that make electrons heavier are left out."], "structure": {"cell": {"a": 3.198, "c": 13.885}, "sites": [["Hf", "2g", 0, 0, 0.3474], ["Hf", "2h", "1/3", "2/3", 0.1642], ["Al", "1a", 0, 0, 0], ["Ge", "1d", "1/3", "2/3", 0.5], ["N", "2i", "2/3", "1/3", 0.2558]], "relaxed_in": "r²SCAN", "starting_structure": "a calculated one from the Open Quantum Materials Database"}, "values": {"plasma_frequency_eV": 4.62, "rms_fermi_velocity_1e5_m_per_s": 6.18, "resistivity_times_mean_free_path_1e-16_ohm_m2": 15.1, "lowest_plasma_frequency_eV": 3.09, "highest_plasma_frequency_eV": 5.22, "resistivity_times_mean_free_path_along_best_axis_1e-16_ohm_m2": 12.7, "resistivity_times_mean_free_path_along_worst_axis_1e-16_ohm_m2": 24.8}, "ground_state": {"method": "r²SCAN", "program": "dft", "energy_above_hull_meV_per_atom": 114, "magnetic_order": "none"}, "notes_on_the_results": {"notes": ["The plasma frequency is 5.22 eV in the ab plane and 3.09 along c, with a root mean square of 4.62. On their own k-mesh, these sums have 0.33 states per eV and atom at the Fermi level.", "The resistivity times λ is 12.7 × 10⁻¹⁶ Ω m² in the ab plane and 24.8 along c, with a harmonic mean of 15.1."]}, "run_times": {"this_property": ["r²SCAN single point with band energies, 2 runs (8 atoms, 432 k-points): 47 s (bands at 144 k-points) and 48 s (bands at 81 k-points) on 4 vCPUs (Intel Xeon).", "r²SCAN single point with band energies, 3 runs (8 atoms, 432 k-points): from 10 s (bands at 340 k-points) to 34 s (bands at 320 k-points) on 16 vCPUs, summing to 57 s.", "BoltzTraP2, band interpolation and Boltzmann transport, 3 runs (8 atoms): from 5 s (6 bands, 144 irreducible k-points) to 7 s (7 bands, 81 irreducible k-points) on 4 vCPUs (AMD EPYC), summing to 17 s.", "Together these used 23 vCPU-minutes."]}}